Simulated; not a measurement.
{"formula": "AgAlSe2", "space_group": "I-42d", "property": "dielectric response", "method": {"name": "r²SCAN perturbation theory, at 0 K", "program": "dft", "known_error": "In our tests against measurements, in r²SCAN, electronic permittivities over 5, in transition metals' compounds, were typically 16% too high (12 crystals), and static ones under 20 in those compounds were 13% off (10, mostly measured at room temperature)."}, "notes": ["The indices and the reflectance, at normal incidence, hold well below the gap and above the vibrations, and the polarisability is by Clausius and Mossotti's relation. A single permittivity is a mean over directions, and the single index and the reflectance follow from the mean electronic permittivity. The principal indices are listed lowest first, and the birefringence is their spread.", "Tensors have x along a and y in the plane of a and b, and a Born tensor is that of the atom at its site's listed position, with a row for each direction of the field.", "The listed frequencies are harmonic, at Γ and transverse, with each degenerate set given once. Stability away from Γ wasn't calculated.", "The static permittivity is for a cell that keeps its shape, so it leaves out any part from a piezoelectric strain.", "The remaining notes are on the crystal's structure and ground state.", "r²SCAN puts Cu's and Ag's filled d levels too high, so such a compound's gap is typically 0.6 to 1.1 eV too narrow, and can close."], "structure": {"cell": {"a": 6.001, "c": 10.935}, "sites": [["Ag", "4a", 0, 0, 0], ["Al", "4b", 0, 0, 0.5], ["Se", "8d", 0.2875, 0.25, 0.125]], "relaxed_in": "r²SCAN", "starting_structure": "a measured one from the Crystallography Open Database"}, "values": {"static_permittivity": 8.45, "electronic_permittivity": 6.11, "ionic_permittivity": 2.35, "refractive_index": 2.47, "principal_refractive_indices": [2.428, 2.493, 2.493], "birefringence": 0.065, "reflectance_below_the_gap": 0.18, "electronic_polarisability_Å3_per_formula_unit": 14.8, "static_permittivity_tensor": [[8.58, 0, 0], [0, 8.58, 0], [0, 0, 8.21]], "electronic_permittivity_tensor": [[6.21, 0, 0], [0, 6.21, 0], [0, 0, 5.89]], "born_charges_e": [{"site": "Ag", "mean": 1.14, "tensor": [[1.23, -0.06, 0], [0.06, 1.23, 0], [0, 0, 0.97]]}, {"site": "Al", "mean": 2.57, "tensor": [[2.54, -0.13, 0], [0.13, 2.54, 0], [0, 0, 2.63]]}, {"site": "Se", "mean": -1.86, "tensor": [[-1.71, 0, 0], [0, -2.06, 0.7], [0, 0.61, -1.8]]}], "infrared_active_frequencies_cm-1": [28, 61, 92, 148, 152, 152, 332, 339, 360], "permittivity_that_each_adds": [0.07, 0.03, 0.34, 0.25, 0.05, 0.26, 0.48, 0.4, 0.47], "other_optical_frequencies_cm-1": [54, 150, 166, 174, 216, 355], "highest_polar_longitudinal_frequency_cm-1": 389}, "measured": ["Measured: refractive index 2.47 (chalcopyrite)."], "ground_state": {"method": "r²SCAN", "program": "dft", "energy_above_hull_meV_per_atom": 0, "magnetic_order": "none"}, "notes_on_the_results": {"notes": ["Of the 2.35 that the ions add to the mean permittivity, 0.48 comes from the vibration at 332 cm⁻¹ (kinetic energy 70% Al and 30% Se), 0.47 from that at 360 cm⁻¹ (88% Al and 12% Se) and 0.40 from that at 339 cm⁻¹ (75% Al and 25% Se). The lowest vibration that adds 0.1 or more is at 92 cm⁻¹ (48% Ag, 39% Se and 13% Al), and adds 0.34. The polar vibrations' mean frequency, weighted by what each adds and taken over inverse squares, is 172 cm⁻¹. That leaves out those under 92 cm⁻¹, which together add only 0.10.", "The lowest optical vibration's kinetic energy is 67% Ag and 31% Se, and the highest one's 88% Al and 12% Se."]}, "run_times": {"this_property": ["r²SCAN DFPT Γ-point phonons, permittivity and Born charges with their ground state (8 atoms, 75 k-points, 672-point k-mesh for the field's response in a reduced basis): 12 min on 16 vCPUs (Intel Xeon)."]}}